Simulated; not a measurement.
{"series": "Ions by the loss of NMe3 from BClₙ(NMe3), in the gas", "what_changes": "the number of Cl ligands, n", "about": "These values are gathered from the members' own records, and the series may have further members that aren't given here. A pair of members is compared in the methods that have both. The methods disagree on it if two put it in opposite orders, each by more than any stated margin, and it's otherwise too close to tell if one is within that margin. Signs are counted likewise. A percentage is null where the mean size is within the margin. Agreement between methods doesn't show that they're right.", "quantities": [{"quantity": "the threshold at 0 K of dissociative ionisation, in eV", "methods_and_checks": ["A threshold is the least energy that an electron has to bring for the parts at rest, with no barrier or resonance calculated, and a negative one means that the step gives out energy. Single points in PySCF, in a triple-zeta basis with diffuse functions (quadruple zeta for CCSD(T)), on ωB97X-D3(BJ) structures, with a shared spin–orbit shift and, unless the value is vertical, zero-point energy. A member may never have been made. Each ion has the lowest form that any start reached. Other isomers weren't searched for, and may lie lower. The check that follows covers only the members that are marked as within it. On 16 measured thresholds of dissociative ionisation (of halomethanes, three hydrides and three carbonyls), ωB97M-V is off by a mean of 0.25 eV (2.1%), which passes the limit of 3% that was set beforehand, as do its trends."], "members": [{"member": "e⁻ + B(NMe3) → B⁺ + NMe3 + 2 e⁻", "ωB97M-V": 9.15, "PBE0-D3(BJ)": 9.73, "r²SCAN-D4": 9.87, "B2GP-PLYP-D3(BJ)": 9.37, "CCSD(T)": 9.14}, {"member": "e⁻ + BCl(NMe3) → BCl⁺ + NMe3 + 2 e⁻", "ωB97M-V": 10.44, "PBE0-D3(BJ)": 10.33, "r²SCAN-D4": 10.18, "B2GP-PLYP-D3(BJ)": 10.29, "CCSD(T)": 10.54}, {"member": "e⁻ + BCl2(NMe3) → BCl2⁺ + NMe3 + 2 e⁻", "ωB97M-V": 8.63, "PBE0-D3(BJ)": 8.91, "r²SCAN-D4": 8.89, "B2GP-PLYP-D3(BJ)": 8.75, "CCSD(T)": 8.86}, {"member": "e⁻ + BCl3(NMe3) → BCl3⁺ + NMe3 + 2 e⁻", "ωB97M-V": 12.75, "PBE0-D3(BJ)": 12.53, "r²SCAN-D4": 12.36, "B2GP-PLYP-D3(BJ)": 12.74, "CCSD(T)": 12.96}], "agreement": {"margin": 0.05, "all methods": {"on_each_member's_sign": {"agree": 4, "disagree": 0}, "on_each_pair's_order": {"agree": 6, "disagree": 0}}, "PBE0-D3(BJ) against ωB97M-V": {"on_each_member's_sign": {"agree": 4, "disagree": 0}, "on_each_pair's_order": {"agree": 6, "disagree": 0}, "mean_difference": 0.132, "mean_absolute_difference_as_percent_of_the_mean_size": 2.9, "mean_absolute_difference_in_changes_between_members_as_percent_of_their_mean_size": 20.4}, "r²SCAN-D4 against ωB97M-V": {"on_each_member's_sign": {"agree": 4, "disagree": 0}, "on_each_pair's_order": {"agree": 6, "disagree": 0}, "mean_difference": 0.0825, "mean_absolute_difference_as_percent_of_the_mean_size": 4.0, "mean_absolute_difference_in_changes_between_members_as_percent_of_their_mean_size": 28.2}, "B2GP-PLYP-D3(BJ) against ωB97M-V": {"on_each_member's_sign": {"agree": 4, "disagree": 0}, "on_each_pair's_order": {"agree": 6, "disagree": 0}, "mean_difference": 0.045, "mean_absolute_difference_as_percent_of_the_mean_size": 1.2, "mean_absolute_difference_in_changes_between_members_as_percent_of_their_mean_size": 9.1}, "CCSD(T) against ωB97M-V": {"on_each_member's_sign": {"agree": 4, "disagree": 0}, "on_each_pair's_order": {"agree": 6, "disagree": 0}, "mean_difference": 0.132, "mean_absolute_difference_as_percent_of_the_mean_size": 1.3, "mean_absolute_difference_in_changes_between_members_as_percent_of_their_mean_size": 6.1}}}, {"quantity": "the threshold at 0 K of dissociative attachment, with the electron on what remains, in eV", "methods_and_checks": ["A threshold is the least energy that an electron has to bring for the parts at rest, with no barrier or resonance calculated, and a negative one means that the step gives out energy. Single points in PySCF, in a triple-zeta basis with diffuse functions (quadruple zeta for CCSD(T)), on ωB97X-D3(BJ) structures, with a shared spin–orbit shift and, unless the value is vertical, zero-point energy. A member may never have been made. Each ion has the lowest form that any start reached. Other isomers weren't searched for, and may lie lower. Thresholds of attachment aren't checked against measurements."], "members": [{"member": "e⁻ + B(NMe3) → B⁻ + NMe3", "ωB97M-V": 0.58, "PBE0-D3(BJ)": 0.62, "r²SCAN-D4": 0.53, "B2GP-PLYP-D3(BJ)": 0.68, "CCSD(T)": 0.66}, {"member": "e⁻ + BCl(NMe3) → BCl⁻ + NMe3", "ωB97M-V": 0.64, "PBE0-D3(BJ)": 0.51, "r²SCAN-D4": 0.43, "B2GP-PLYP-D3(BJ)": 0.62, "CCSD(T)": 0.67}, {"member": "e⁻ + BCl2(NMe3) → BCl2⁻ + NMe3", "ωB97M-V": 0.0, "PBE0-D3(BJ)": 0.3, "r²SCAN-D4": 0.32, "B2GP-PLYP-D3(BJ)": 0.22, "CCSD(T)": 0.09}, {"member": "e⁻ + BCl3(NMe3) → BCl3⁻ + NMe3", "ωB97M-V": 0.93, "PBE0-D3(BJ)": 0.71, "r²SCAN-D4": 0.57, "B2GP-PLYP-D3(BJ)": 0.87, "CCSD(T)": 0.92}], "agreement": {"margin": 0.05, "all methods": {"on_each_member's_sign": {"agree": 3, "disagree": 0, "too_close_to_tell": 1}, "on_each_pair's_order": {"agree": 4, "disagree": 1, "too_close_to_tell": 1}}, "PBE0-D3(BJ) against ωB97M-V": {"on_each_member's_sign": {"agree": 3, "disagree": 0, "too_close_to_tell": 1}, "on_each_pair's_order": {"agree": 5, "disagree": 1}, "mean_difference": -0.0025, "mean_absolute_difference_as_percent_of_the_mean_size": 32.1, "mean_absolute_difference_in_changes_between_members_as_percent_of_their_mean_size": 60.7}, "r²SCAN-D4 against ωB97M-V": {"on_each_member's_sign": {"agree": 3, "disagree": 0, "too_close_to_tell": 1}, "on_each_pair's_order": {"agree": 4, "disagree": 1, "too_close_to_tell": 1}, "mean_difference": -0.075, "mean_absolute_difference_as_percent_of_the_mean_size": 43.7, "mean_absolute_difference_in_changes_between_members_as_percent_of_their_mean_size": 77.2}, "B2GP-PLYP-D3(BJ) against ωB97M-V": {"on_each_member's_sign": {"agree": 3, "disagree": 0, "too_close_to_tell": 1}, "on_each_pair's_order": {"agree": 5, "disagree": 1}, "mean_difference": 0.06, "mean_absolute_difference_as_percent_of_the_mean_size": 18.6, "mean_absolute_difference_in_changes_between_members_as_percent_of_their_mean_size": 33.7}, "CCSD(T) against ωB97M-V": {"on_each_member's_sign": {"agree": 3, "disagree": 0, "too_close_to_tell": 1}, "on_each_pair's_order": {"agree": 5, "disagree": 0, "too_close_to_tell": 1}, "mean_difference": 0.0475, "mean_absolute_difference_as_percent_of_the_mean_size": 9.8, "mean_absolute_difference_in_changes_between_members_as_percent_of_their_mean_size": 12.3}}}]}